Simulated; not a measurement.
{"material": "amorphous Mg₁O₀.₈₆N₀.₁ on monolayer WS₂", "family": "amorphous insulators on monolayer channels", "design": {"channel": "WS2", "host": "Mg", "guest": null, "share": 0.2, "nitrogen": 0.1}, "what": "one periodic stack of amorphous Mg₁O₀.₈₆N₀.₁ and monolayer WS₂, with two interfaces", "formula": "Mg76W12H8N8O68S24", "method": "A stack is periodic, with one perfect trigonal prismatic sheet of 12 formula units between the two faces of a film of the insulator. The film was melted and quenched alone by the learned potential PET-MAD, with every mass set to 25 u, and four hydrogens on each face, which extra anions balance (two H₂O in an oxide). Restraints kept it within 21 Å, the anions apart, and each hydrogen on an anion near its face. That potential, with D3's dispersion, laid the sheet on the film and set the stack's height. Then r²SCAN+rVV10 relaxed its atoms for up to about eight steps at Γ, and r²SCAN at one other k-point lined up the sheet and the film's middle by the potentials at their atoms. The insulator's edges are medians over 6 cells of the glass alone, which PET-MAD quenched and r²SCAN relaxed. They are from PBE0 with 1/ε∞ of exact exchange, in one snapshot of PET-MAD's zero-point and 300 K vibrations. The sheet is cut from the 2H crystal, as r²SCAN+rVV10 relaxes that. Its edges are the free sheet's in HSE06, each moved as spin–orbit coupling moves r²SCAN's. The code is our DFT code, but for the crystal, the spin–orbit shifts and the glass's ε∞, which are VASP's.", "check_against_measurements": {"summary": "This method failed its check, against 20 barriers for holes by photoemission on MoS₂ and WS₂ of one or more layers. A change of insulator was 1.31 eV off (root mean square), where 0.5 was allowed and predicting no change gives 1.28. The values were 1.0 eV off, and the worst, one each of TiO₂ and ZnO, 2.5 eV. Three changes of channel on silica were 0.95 eV off, against 0.57. Six conduction edges by internal photoemission were from 0.4 eV too low to 1.4 eV too high. These figures are from before hydrogen was tethered to the anions in the melt. The channel's gap, which the barrier for electrons subtracts, is unchecked, as are the density, the permittivity and the bonds.", "properties": {}}, "caveats": ["The barriers rest on the dipoles of the film's faces, which the potential and the assumed amount of hydrogen set, and the standard errors leave that out. The potential feels no long-range field, and nothing keeps a film unpolarised. So a stack's barriers are for the film's middle, between faces whose own can differ by 2 eV. An insulator that is grown on a sheet may meet it quite differently, and its screening of the sheet's gap isn't included.", "A stack has a gap if r²SCAN gives it over 0.3 eV at its one k-point. The others are averaged in, and the mean is unsound if they are the majority.", "By our own rule, a cell is partly crystallised if its cations' strongest Bragg peak is over half a perfect crystal's. Glassy ones have 0.15 to 0.4 of it, and some lie between.", "The hybrid's gaps of these glasses can miss those of real films by about 2 eV either way. Silica's is 9.9 eV against a measured 8.9 (Afanas'ev and Stesmans, 2000).", "The quick quench leaves defects in some films, such as molecules of water, or silicon with under four anions."], "this_stack": {"electron_barrier_ev": 1.856, "hole_barrier_ev": 0.24, "r2scan_gap_at_one_k_point_ev": 0.687}, "mean_of_all_stacks": {"electron_barrier_ev": 2.098, "hole_barrier_ev": -0.003, "percent_with_a_gap": 56.25}, "partly_crystallised": false, "strongest_bragg_peak_of_the_cations": 0.305, "closest_pair_across_without_hydrogen": {"atoms": "S–Mg", "angstrom": 2.95}, "hydrogens_on_no_anion": 0, "oxygens_with_two_or_more_hydrogens": 0, "quench_ps": 15.6, "structure_from_learned_potential": {"lattice_angstrom": [[10.97, 0.0, 0.0], [-5.485, 9.5, 0.0], [0.0, 0.0, 26.127]], "sites_fractional": [["W", 0.1426, 0.6631, 0.0622], ["S", 0.8116, 0.3318, 0.0028], ["S", 0.8124, 0.3324, 0.1211], ["W", 0.3108, 0.0005, 0.0625], ["S", 0.9791, 0.6647, 0.0014], ["S", 0.9769, 0.6652, 0.1215], ["W", 0.1451, 0.1651, 0.0607], ["S", 0.8137, 0.8335, 0.0001], ["S", 0.8101, 0.8311, 0.1198], ["W", 0.311, 0.4973, 0.0596], ["S", 0.9783, 0.166, 0.0009], ["S", 0.9784, 0.1645, 0.1205], ["W", 0.4787, 0.8314, 0.0614], ["S", 0.144, 0.499, 0.0011], ["S", 0.147, 0.4979, 0.121], ["W", 0.4784, 0.3319, 0.0608], ["S", 0.146, 0.9984, 0.0014], ["S", 0.1423, 0.9985, 0.1214], ["W", 0.6465, 0.6648, 0.0589], ["S", 0.3117, 0.3305, 0.0004], ["S", 0.3117, 0.333, 0.1202], ["W", 0.812, 0.9987, 0.0605], ["S", 0.4779, 0.6665, 1.0], ["S", 0.48, 0.6616, 0.1177], ["W", 0.6444, 0.1648, 0.0619], ["S", 0.3094, 0.8322, 0.0046], ["S", 0.3105, 0.832, 0.1212], ["W", 0.8117, 0.4992, 0.0612], ["S", 0.4782, 0.1636, 0.0018], ["S", 0.4785, 0.1672, 0.1221], ["W", 0.9782, 0.8315, 0.0609], ["S", 0.6455, 0.4965, 0.0], ["S", 0.6446, 0.4999, 0.1201], ["W", 0.9795, 0.3321, 0.0613], ["S", 0.6438, 0.9987, 0.0014], ["S", 0.645, 0.9975, 0.1206], ["O", 0.315, 0.7316, 0.5646], ["O", 0.8872, 0.0535, 0.6099], ["Mg", 0.8776, 0.1552, 0.8522], ["Mg", 0.9232, 0.0663, 0.4238], ["Mg", 0.2336, 0.4474, 0.6959], ["O", 0.393, 0.4358, 0.669], ["Mg", 0.5757, 0.0126, 0.3339], ["O", 0.396, 0.8457, 0.8974], ["O", 0.4031, 0.6008, 0.426], ["Mg", 0.3097, 0.8348, 0.2386], ["Mg", 0.2496, 0.7777, 0.8483], ["N", 0.002, 0.5626, 0.7291], ["Mg", 0.814, 0.1617, 0.5701], ["O", 0.0327, 0.3371, 0.3104], ["Mg", 0.2376, 0.3537, 0.552], ["Mg", 0.4007, 0.2577, 0.4016], ["Mg", 0.1095, 0.2432, 0.3515], ["O", 0.8392, 0.7141, 0.7987], ["O", 0.0566, 0.2672, 0.4202], ["O", 0.1212, 0.8817, 0.3173], ["N", 0.9652, 0.0332, 0.3434], ["O", 0.5914, 0.7728, 0.6223], ["Mg", 0.4629, 0.5369, 0.3633], ["O", 0.6634, 0.9181, 0.2983], ["Mg", 0.0254, 0.4213, 0.7794], ["O", 0.698, 0.6178, 0.4823], ["O", 0.0759, 0.5883, 0.8362], ["Mg", 0.318, 0.7089, 0.397], ["O", 0.9937, 0.6603, 0.5128], ["O", 0.6413, 0.4563, 0.7236], ["Mg", 0.7663, 0.561, 0.3871], ["Mg", 0.8599, 0.1471, 0.3013], ["O", 0.0589, 0.2952, 0.8231], ["Mg", 0.5818, 0.1339, 0.6491], ["Mg", 0.5265, 0.8635, 0.572], ["O", 0.7263, 0.9172, 0.4171], ["Mg", 0.7625, 0.8668, 0.35], ["Mg", 0.6663, 0.9856, 0.4726], ["O", 0.6017, 0.0096, 0.6986], ["O", 0.6607, 0.6653, 0.3682], ["Mg", 0.6498, 0.5906, 0.8356], ["O", 0.4427, 0.5207, 0.5525], ["O", 0.3516, 0.3075, 0.4692], ["N", 0.4575, 0.7942, 0.2162], ["O", 0.6126, 0.7464, 0.8412], ["Mg", 0.2312, 0.6881, 0.7398], ["O", 0.0213, 0.5973, 0.6201], ["O", 0.3264, 0.0239, 0.5185], ["O", 0.3845, 0.8057, 0.7903], ["Mg", 0.0844, 0.5014, 0.5629], ["O", 0.4152, 0.8995, 0.375], ["Mg", 0.9538, 0.0252, 0.5284], ["Mg", 0.0514, 0.6256, 0.4369], ["Mg", 0.5635, 0.4353, 0.6511], ["O", 0.7351, 0.2048, 0.3449], ["Mg", 0.9362, 0.4019, 0.3605], ["O", 0.1471, 0.868, 0.6007], ["O", 0.628, 0.3432, 0.5304], ["Mg", 0.8149, 0.4627, 0.4981], ["Mg", 0.5264, 0.9972, 0.7679], ["Mg", 0.3168, 0.9768, 0.3362], ["Mg", 0.225, 0.745, 0.6254], ["Mg", 0.4586, 0.6473, 0.7865], ["Mg", 0.055, 0.2095, 0.6426], ["O", 0.8496, 0.5104, 0.3266], ["O", 0.8845, 0.3614, 0.549], ["O", 0.6228, 0.7527, 0.7336], ["Mg", 0.9261, 0.6837, 0.5812], ["Mg", 0.2681, 0.0221, 0.7851], ["O", 0.652, 0.4031, 0.8448], ["O", 0.726, 0.5514, 0.6054], ["Mg", 0.0073, 0.692, 0.7885], ["Mg", 0.8116, 0.1601, 0.7176], ["Mg", 0.1841, 0.5278, 0.3002], ["O", 0.0179, 0.9765, 0.4614], ["N", 0.1553, 0.4138, 0.6162], ["Mg", 0.2493, 0.3982, 0.4402], ["Mg", 0.2202, 0.1048, 0.483], ["Mg", 0.7413, 0.6657, 0.7279], ["O", 0.3123, 0.3402, 0.3612], ["Mg", 0.3169, 0.2317, 0.6874], ["Mg", 0.0137, 0.7119, 0.6817], ["O", 0.5706, 0.8017, 0.5083], ["O", 0.5746, 0.0929, 0.4587], ["Mg", 0.7785, 0.8984, 0.6633], ["O", 0.0253, 0.2951, 0.7085], ["O", 0.8085, 0.2858, 0.7722], ["O", 0.7954, 0.144, 0.2311], ["O", 0.7777, 0.3009, 0.6585], ["Mg", 0.0614, 0.9753, 0.7136], ["Mg", 0.9687, 0.322, 0.4756], ["Mg", 0.9053, 0.7672, 0.4788], ["O", 0.8993, 0.8047, 0.6736], ["O", 0.4801, 0.1386, 0.7899], ["Mg", 0.4956, 0.3292, 0.781], ["Mg", 0.029, 0.6799, 0.3256], ["Mg", 0.7514, 0.3872, 0.5938], ["Mg", 0.5174, 0.8043, 0.688], ["Mg", 0.6725, 0.2269, 0.8277], ["Mg", 0.0304, 0.1512, 0.7728], ["N", 0.2278, 0.1762, 0.2471], ["O", 0.5257, 0.3519, 0.2731], ["O", 0.8566, 0.116, 0.5], ["O", 0.7687, 0.2192, 0.89], ["Mg", 0.0767, 0.013, 0.2854], ["Mg", 0.3757, 0.9634, 0.4416], ["Mg", 0.2566, 0.3662, 0.8043], ["O", 0.458, 0.4718, 0.8097], ["Mg", 0.0654, 0.9294, 0.388], ["N", 0.8821, 0.4193, 0.4348], ["Mg", 0.618, 0.7198, 0.4421], ["O", 0.4525, 0.2105, 0.6386], ["N", 0.4465, 0.023, 0.2722], ["O", 0.155, 0.8601, 0.7302], ["Mg", 0.9721, 0.8772, 0.8446], ["O", 0.1727, 0.454, 0.5025], ["Mg", 0.359, 0.3641, 0.2833], ["Mg", 0.7497, 0.8951, 0.7888], ["O", 0.6043, 0.0673, 0.5795], ["Mg", 0.6654, 0.3465, 0.315], ["O", 0.9581, 0.7272, 0.4073], ["Mg", 0.6904, 0.2559, 0.4148], ["Mg", 0.3824, 0.5743, 0.6168], ["O", 0.2572, 0.7566, 0.4617], ["O", 0.3786, 0.557, 0.2991], ["N", 0.231, 0.1804, 0.7607], ["O", 0.1547, 0.1419, 0.5515], ["Mg", 0.0084, 0.9422, 0.611], ["Mg", 0.2779, 0.0827, 0.5924], ["O", 0.8803, 0.0137, 0.7266], ["O", 0.1347, 0.6556, 0.2586], ["O", 0.1394, 0.8689, 0.8345], ["O", 0.279, 0.052, 0.4047], ["Mg", 0.5332, 0.1432, 0.5251], ["Mg", 0.5274, 0.4364, 0.5058], ["O", 0.598, 0.357, 0.3879], ["Mg", 0.7901, 0.4104, 0.7252], ["O", 0.2548, 0.5238, 0.7643], ["O", 0.147, 0.0944, 0.6532], ["Mg", 0.204, 0.8143, 0.5277], ["O", 0.8797, 0.8285, 0.5545], ["O", 0.9208, 0.0102, 0.8319], ["O", 0.1359, 0.6008, 0.364], ["Mg", 0.4153, 0.1731, 0.2409], ["Mg", 0.5265, 0.7304, 0.2724], ["Mg", 0.9973, 0.4353, 0.6628], ["Mg", 0.5591, 0.8769, 0.8626], ["Mg", 0.357, 0.6502, 0.5009], ["O", 0.3213, 0.69, 0.6744], ["Mg", 0.6609, 0.6891, 0.5592], ["Mg", 0.6016, 0.9941, 0.2311], ["O", 0.6771, 0.027, 0.816], ["H", 0.0698, 0.6056, 0.2312], ["H", 0.1855, 0.1894, 0.2143], ["H", 0.8442, 0.2204, 0.2077], ["H", 0.429, 0.729, 0.1859], ["H", 0.383, 0.856, 0.9331], ["H", 0.0323, 0.5396, 0.8674], ["H", 0.7926, 0.2765, 0.9201], ["H", 0.6052, 0.3701, 0.8774]]}, "structure_after_r2scan": {"lattice_angstrom": [[10.97, 0.0, 0.0], [-5.485, 9.5, 0.0], [0.0, 0.0, 26.127]], "sites_fractional": [["W", 0.0995, 0.6725, 0.0632], ["S", 0.7662, 0.3401, 0.0035], ["S", 0.7678, 0.34, 0.1234], ["W", 0.2664, 0.0066, 0.0637], ["S", 0.9331, 0.6728, 0.003], ["S", 0.9335, 0.6733, 0.1235], ["W", 0.1007, 0.1729, 0.0626], ["S", 0.7679, 0.8407, 0.0025], ["S", 0.7658, 0.8392, 0.123], ["W", 0.2674, 0.5062, 0.0615], ["S", 0.9338, 0.1727, 0.0026], ["S", 0.9347, 0.1731, 0.1227], ["W", 0.4337, 0.8395, 0.0628], ["S", 0.0993, 0.5065, 0.0024], ["S", 0.1013, 0.5057, 0.1226], ["W", 0.4339, 0.3404, 0.0629], ["S", 0.1008, 0.0058, 0.0029], ["S", 0.0993, 0.0064, 0.1234], ["W", 0.6004, 0.6728, 0.062], ["S", 0.2675, 0.3388, 0.0021], ["S", 0.2671, 0.3409, 0.1225], ["W", 0.7671, 0.0067, 0.063], ["S", 0.4344, 0.6739, 0.0017], ["S", 0.4339, 0.6712, 0.1212], ["W", 0.6007, 0.1728, 0.0634], ["S", 0.265, 0.8401, 0.0039], ["S", 0.267, 0.8391, 0.1234], ["W", 0.7667, 0.5067, 0.0634], ["S", 0.4335, 0.1724, 0.0035], ["S", 0.4341, 0.1744, 0.1238], ["W", 0.9336, 0.8399, 0.063], ["S", 0.6007, 0.5058, 0.0024], ["S", 0.6, 0.5073, 0.1231], ["W", 0.9337, 0.3393, 0.0627], ["S", 0.601, 0.0074, 0.003], ["S", 0.5995, 0.0049, 0.1231], ["O", 0.3313, 0.7293, 0.5637], ["O", 0.9004, 0.0508, 0.6081], ["Mg", 0.8849, 0.1517, 0.8508], ["Mg", 0.9311, 0.0632, 0.4207], ["Mg", 0.2466, 0.4428, 0.6959], ["O", 0.4077, 0.4335, 0.6689], ["Mg", 0.6205, 0.9916, 0.3582], ["O", 0.4089, 0.8456, 0.9017], ["O", 0.4151, 0.6002, 0.4244], ["Mg", 0.2917, 0.854, 0.2528], ["Mg", 0.2602, 0.7799, 0.8522], ["N", 0.0179, 0.5604, 0.7293], ["Mg", 0.8272, 0.1587, 0.5685], ["O", 0.0402, 0.3296, 0.3064], ["Mg", 0.2475, 0.3496, 0.5495], ["Mg", 0.4081, 0.2592, 0.4006], ["Mg", 0.1178, 0.2377, 0.348], ["O", 0.8521, 0.7104, 0.7987], ["O", 0.063, 0.2645, 0.4163], ["O", 0.1548, 0.8796, 0.3104], ["N", 0.981, 0.0223, 0.342], ["O", 0.6065, 0.7697, 0.6213], ["Mg", 0.4757, 0.5414, 0.3608], ["O", 0.6718, 0.9146, 0.2978], ["Mg", 0.039, 0.4185, 0.7789], ["O", 0.7101, 0.6144, 0.4807], ["O", 0.0928, 0.5916, 0.8372], ["Mg", 0.325, 0.7038, 0.3957], ["O", 0.0059, 0.6576, 0.5117], ["O", 0.6554, 0.4539, 0.7242], ["Mg", 0.7765, 0.5512, 0.3862], ["Mg", 0.8646, 0.1431, 0.2976], ["O", 0.0696, 0.2928, 0.824], ["Mg", 0.5933, 0.1271, 0.6484], ["Mg", 0.5412, 0.8591, 0.571], ["O", 0.723, 0.9227, 0.4089], ["Mg", 0.7787, 0.8564, 0.3454], ["Mg", 0.6785, 0.9834, 0.4724], ["O", 0.6127, 0.0043, 0.6985], ["O", 0.6751, 0.6618, 0.3697], ["Mg", 0.6635, 0.5862, 0.8355], ["O", 0.4539, 0.5198, 0.5503], ["O", 0.3586, 0.3059, 0.4679], ["N", 0.4374, 0.8117, 0.2201], ["O", 0.6248, 0.7423, 0.8414], ["Mg", 0.2466, 0.6824, 0.7419], ["O", 0.0362, 0.5953, 0.6195], ["O", 0.3381, 0.0194, 0.5158], ["O", 0.3972, 0.8016, 0.795], ["Mg", 0.0936, 0.4947, 0.5622], ["O", 0.4245, 0.8945, 0.3737], ["Mg", 0.9642, 0.0202, 0.5272], ["Mg", 0.0618, 0.6197, 0.4365], ["Mg", 0.5785, 0.4329, 0.6518], ["O", 0.7532, 0.1931, 0.3484], ["Mg", 0.9415, 0.3912, 0.3592], ["O", 0.1648, 0.8667, 0.6002], ["O", 0.6353, 0.3371, 0.5282], ["Mg", 0.8245, 0.4602, 0.498], ["Mg", 0.5342, 0.9919, 0.7675], ["Mg", 0.3492, 0.9986, 0.3389], ["Mg", 0.2399, 0.74, 0.6244], ["Mg", 0.4719, 0.6397, 0.7863], ["Mg", 0.0676, 0.2075, 0.6415], ["O", 0.8547, 0.5002, 0.324], ["O", 0.8933, 0.357, 0.5478], ["O", 0.6341, 0.7477, 0.7339], ["Mg", 0.9384, 0.6789, 0.581], ["Mg", 0.277, 0.0222, 0.7863], ["O", 0.6634, 0.3979, 0.8461], ["O", 0.7366, 0.5459, 0.6036], ["Mg", 0.0245, 0.6943, 0.7877], ["Mg", 0.8233, 0.1581, 0.7171], ["Mg", 0.1866, 0.524, 0.2987], ["O", 0.0238, 0.9709, 0.4589], ["N", 0.1688, 0.4106, 0.6151], ["Mg", 0.2568, 0.3963, 0.4369], ["Mg", 0.2301, 0.1008, 0.4817], ["Mg", 0.7557, 0.6639, 0.7277], ["O", 0.3222, 0.3432, 0.3593], ["Mg", 0.3298, 0.2286, 0.6873], ["Mg", 0.0313, 0.7118, 0.682], ["O", 0.587, 0.8004, 0.5063], ["O", 0.5849, 0.0866, 0.4557], ["Mg", 0.7941, 0.8969, 0.6618], ["O", 0.0373, 0.2915, 0.7085], ["O", 0.8211, 0.2827, 0.773], ["O", 0.7874, 0.1427, 0.2294], ["O", 0.7888, 0.2965, 0.6586], ["Mg", 0.073, 0.9746, 0.713], ["Mg", 0.9768, 0.3189, 0.4732], ["Mg", 0.918, 0.7625, 0.4777], ["O", 0.9136, 0.8019, 0.6722], ["O", 0.4895, 0.1336, 0.7908], ["Mg", 0.5056, 0.3247, 0.7806], ["Mg", 0.0361, 0.6744, 0.3276], ["Mg", 0.7572, 0.3783, 0.5928], ["Mg", 0.5318, 0.7995, 0.6868], ["Mg", 0.6816, 0.2212, 0.8276], ["Mg", 0.0424, 0.1498, 0.7725], ["N", 0.23, 0.1851, 0.2454], ["O", 0.5374, 0.3747, 0.2664], ["O", 0.8681, 0.1113, 0.4974], ["O", 0.7767, 0.2135, 0.8919], ["Mg", 0.0973, 0.0103, 0.2841], ["Mg", 0.3831, 0.9575, 0.4417], ["Mg", 0.2683, 0.3613, 0.805], ["O", 0.4702, 0.4663, 0.8114], ["Mg", 0.0795, 0.9277, 0.3872], ["N", 0.8881, 0.4182, 0.4334], ["Mg", 0.6294, 0.7173, 0.4405], ["O", 0.4675, 0.2075, 0.6383], ["N", 0.4529, 0.0559, 0.2726], ["O", 0.1625, 0.8595, 0.7331], ["Mg", 0.9813, 0.8742, 0.8438], ["O", 0.1811, 0.45, 0.5001], ["Mg", 0.3657, 0.3734, 0.2814], ["Mg", 0.7606, 0.892, 0.7886], ["O", 0.6173, 0.064, 0.5777], ["Mg", 0.662, 0.3412, 0.3098], ["O", 0.9748, 0.7246, 0.403], ["Mg", 0.6987, 0.2554, 0.4134], ["Mg", 0.3932, 0.5671, 0.6157], ["O", 0.2679, 0.752, 0.461], ["O", 0.386, 0.5633, 0.2973], ["N", 0.2441, 0.181, 0.7606], ["O", 0.1657, 0.1357, 0.5499], ["Mg", 0.0247, 0.9401, 0.6095], ["Mg", 0.2928, 0.0815, 0.5919], ["O", 0.8918, 0.0097, 0.7262], ["O", 0.1343, 0.6484, 0.2583], ["O", 0.1524, 0.8718, 0.8374], ["O", 0.2895, 0.0522, 0.4048], ["Mg", 0.5443, 0.1379, 0.5228], ["Mg", 0.5368, 0.4334, 0.5046], ["O", 0.6021, 0.3478, 0.3834], ["Mg", 0.8052, 0.4092, 0.7259], ["O", 0.2689, 0.5192, 0.7645], ["O", 0.1609, 0.0929, 0.6523], ["Mg", 0.217, 0.8101, 0.5275], ["O", 0.8936, 0.8242, 0.5533], ["O", 0.9307, 0.0078, 0.8316], ["O", 0.143, 0.5916, 0.3638], ["Mg", 0.4199, 0.1926, 0.2362], ["Mg", 0.5211, 0.7399, 0.2695], ["Mg", 0.0106, 0.4332, 0.6625], ["Mg", 0.557, 0.8655, 0.8579], ["Mg", 0.3697, 0.645, 0.5001], ["O", 0.3344, 0.6883, 0.6753], ["Mg", 0.6756, 0.6839, 0.5591], ["Mg", 0.5895, 0.0075, 0.2412], ["O", 0.6853, 0.0238, 0.8161], ["H", 0.0643, 0.6009, 0.2323], ["H", 0.1742, 0.2021, 0.218], ["H", 0.8286, 0.2324, 0.2128], ["H", 0.3774, 0.7281, 0.1974], ["H", 0.4178, 0.8973, 0.9322], ["H", 0.0465, 0.5344, 0.8665], ["H", 0.8119, 0.2905, 0.9155], ["H", 0.6059, 0.3611, 0.8765]]}, "definitions": "The barrier for holes is the channel's valence edge less the insulator's, and that for electrons is the insulator's conduction edge less the channel's. By our own rule, the glass's valence edge passes over one filled level for every 20 anions, which in oxides usually puts it 0.2 to 0.7 eV under the highest, and with nitrogen can put it further. Its conduction edge passes over up to as many empty levels that are spread over fewer than ten atoms.", "run_times": ["r²SCAN and HSE06 on the channel in our DFT code, 2 runs (3 to 12 atoms): 22 to 28 s each on 16 vCPUs (AMD EPYC, Intel Xeon).", "melt, quench and vibrations of the glass with PET-MAD, 6 runs (133 atoms): 2,557 to 3,021 s each on 4 vCPUs (AMD EPYC).", "r²SCAN relaxation of the glass in our DFT code, 6 runs (133 atoms): 213 to 528 s each on 16 vCPUs (AMD EPYC).", "levels of the glass in our DFT code, once with HSE06 and twice with dielectric-dependent PBE0, 6 runs (133 atoms): 305 to 602 s each on 16 vCPUs (AMD EPYC).", "melt and quench of the film with PET-MAD, 16 runs (160 atoms): 2,472 to 3,070 s each on 4 vCPUs (AMD EPYC).", "relaxation of the sheet on the film with PET-MAD and D3, 16 runs (196 atoms): 416 to 879 s each on 4 vCPUs (AMD EPYC).", "r²SCAN+rVV10 relaxation of the stack in our DFT code, 16 runs (196 atoms): 78 to 167 s each on 16 vCPUs (AMD EPYC, Intel Xeon)."]}